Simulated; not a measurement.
{"series": "Capture at the levels of Mg_Ge in quartz-type GeO₂", "what_changes": "the charge", "about": "These values are gathered from the members' own records, and the series may have further members that aren't given here. A pair of members is compared in the methods that have both. The methods disagree on it if two put it in opposite orders, each by more than any stated margin, and it's otherwise too close to tell if one is within that margin. Signs are counted likewise. A percentage is null where the mean size is within the margin. Agreement between methods doesn't show that they're right.", "quantities": [{"quantity": "the level above the valence band, in eV", "methods_and_checks": ["DFT, in supercells of 120 to 224 sites, with the screened hybrid HSE06, r²SCAN with 1/ε∞ of exact exchange (DD-r²SCAN), the middle-range hybrid HISS and plain r²SCAN. Each has its own band edges and its own curves, along the line between the two charges' minima. A small v is a vacancy. HSE06's levels passed their lab check, missing 55 measured ones, mostly in Si, Ge and GaN, by 0.13 eV on average (10% of the gap), while HISS's and r²SCAN's failed it. HSE06's differences within a host missed by 0.14 eV, nearly their own mean size, its only three in oxides were about 0.4 eV too shallow, and no gate oxide or silicon nitride was checked."], "members": [{"member": "(+1/0)", "note": "Its own record has further notes. In Mg_Ge(+1), Mg has left its site. In Mg_Ge(0), Mg has left its site. Its +1 is a form that was reached from a neighbouring charge, 0.82 eV (15% of the gap) under the search's, and other members may have such a form uncounted. The search for starts, in HSE06 or r²SCAN, met a state well under its own lowest Mg_Ge(+1), at this charge or another, in which the host had rearranged further or another defect had formed. That state wasn't taken as a start.", "HSE06": 1.61, "DD-r²SCAN": 2.94, "HISS": 2.31, "r²SCAN": 0.79}, {"member": "(-1/-2)", "note": "Its own record has further notes.", "HSE06": 2.86, "DD-r²SCAN": 4.21, "HISS": 3.58, "r²SCAN": 2.13}], "agreement": {"margin": 0.03, "all methods": {"on_each_member's_sign": {"disagree": 0}, "on_each_pair's_order": {"disagree": 0}}, "DD-r²SCAN against HSE06": {"on_each_member's_sign": {"disagree": 0}, "on_each_pair's_order": {"disagree": 0}, "mean_difference": 1.34, "mean_absolute_difference_as_percent_of_the_mean_size": 60.0, "mean_absolute_difference_in_changes_between_members_as_percent_of_their_mean_size": 1.6}, "HISS against HSE06": {"on_each_member's_sign": {"disagree": 0}, "on_each_pair's_order": {"disagree": 0}, "mean_difference": 0.71, "mean_absolute_difference_as_percent_of_the_mean_size": 31.8, "mean_absolute_difference_in_changes_between_members_as_percent_of_their_mean_size": 1.6}, "r²SCAN against HSE06": {"on_each_member's_sign": {"disagree": 0}, "on_each_pair's_order": {"disagree": 0}, "mean_difference": -0.775, "mean_absolute_difference_as_percent_of_the_mean_size": 34.7, "mean_absolute_difference_in_changes_between_members_as_percent_of_their_mean_size": 7.2}}}, {"quantity": "the mean of the two charges' relaxation energies, in eV", "methods_and_checks": ["DFT, in supercells of 120 to 224 sites, with the screened hybrid HSE06, r²SCAN with 1/ε∞ of exact exchange (DD-r²SCAN), the middle-range hybrid HISS and plain r²SCAN. Each has its own band edges and its own curves, along the line between the two charges' minima. A small v is a vacancy. These missed their lab check: 20 in HSE06, mostly in GaN, were too large by 0.17 eV on average (53% of their mean), as an offset and not a factor, though changes within a host were good to 28%."], "members": [{"member": "(+1/0)", "note": "Its own record has further notes. In Mg_Ge(+1), Mg has left its site. In Mg_Ge(0), Mg has left its site. Its +1 is a form that was reached from a neighbouring charge, 0.82 eV (15% of the gap) under the search's, and other members may have such a form uncounted.", "HSE06": 1.28, "DD-r²SCAN": 1.51, "HISS": 1.51, "r²SCAN": 0.79}, {"member": "(-1/-2)", "note": "Its own record has further notes.", "HSE06": 1.03, "DD-r²SCAN": 1.41, "HISS": 1.41, "r²SCAN": 0.79}], "agreement": {"margin": 0.03, "all methods": {"on_each_member's_sign": {"disagree": 0}, "on_each_pair's_order": {"agree": 0, "disagree": 0}}, "DD-r²SCAN against HSE06": {"on_each_member's_sign": {"disagree": 0}, "on_each_pair's_order": {"disagree": 0}, "mean_difference": 0.305, "mean_absolute_difference_as_percent_of_the_mean_size": 26.4, "mean_absolute_difference_in_changes_between_members_as_percent_of_their_mean_size": 60.0}, "HISS against HSE06": {"on_each_member's_sign": {"disagree": 0}, "on_each_pair's_order": {"disagree": 0}, "mean_difference": 0.305, "mean_absolute_difference_as_percent_of_the_mean_size": 26.4, "mean_absolute_difference_in_changes_between_members_as_percent_of_their_mean_size": 60.0}, "r²SCAN against HSE06": {"on_each_member's_sign": {"disagree": 0}, "on_each_pair's_order": {"agree": 0, "disagree": 0}, "mean_difference": -0.365, "mean_absolute_difference_as_percent_of_the_mean_size": 31.6, "mean_absolute_difference_in_changes_between_members_as_percent_of_their_mean_size": 100.0}}}, {"quantity": "the classical barrier to capturing an electron, in eV, where the level is in the gap and the curves give one under 2.5", "methods_and_checks": ["DFT, in supercells of 120 to 224 sites, with the screened hybrid HSE06, r²SCAN with 1/ε∞ of exact exchange (DD-r²SCAN), the middle-range hybrid HISS and plain r²SCAN. Each has its own band edges and its own curves, along the line between the two charges' minima. A small v is a vacancy. These missed their lab check: half of 16 in HSE06 were 0.12 to 2.3 eV where the measured activation energy is under 0.09, so a high one doesn't show that the real capture is slow."], "members": [{"member": "(+1/0)", "note": "Its own record has further notes. In Mg_Ge(+1), Mg has left its site. In Mg_Ge(0), Mg has left its site. Its +1 is a form that was reached from a neighbouring charge, 0.82 eV (15% of the gap) under the search's, and other members may have such a form uncounted."}, {"member": "(-1/-2)", "note": "Its own record has further notes."}]}, {"quantity": "the classical barrier to capturing a hole, in eV, where the level is in the gap and the curves give one under 2.5", "methods_and_checks": ["DFT, in supercells of 120 to 224 sites, with the screened hybrid HSE06, r²SCAN with 1/ε∞ of exact exchange (DD-r²SCAN), the middle-range hybrid HISS and plain r²SCAN. Each has its own band edges and its own curves, along the line between the two charges' minima. A small v is a vacancy. These missed their lab check: half of 16 in HSE06 were 0.12 to 2.3 eV where the measured activation energy is under 0.09, so a high one doesn't show that the real capture is slow."], "members": [{"member": "(+1/0)", "note": "Its own record has further notes. In Mg_Ge(+1), Mg has left its site. In Mg_Ge(0), Mg has left its site. Its +1 is a form that was reached from a neighbouring charge, 0.82 eV (15% of the gap) under the search's, and other members may have such a form uncounted. DD-r²SCAN's, HISS's and r²SCAN's rest on an extended curve. In HSE06 the carrier moves to other atoms on the way to the valence band, and the curves follow it.", "r²SCAN": 0.0}, {"member": "(-1/-2)", "note": "Its own record has further notes. HSE06's is not found, as the level stops moving. r²SCAN's rests on an extended curve. In HSE06 the carrier moves to other atoms on the way to the valence band, and the curves follow it."}]}]}